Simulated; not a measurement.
{"material": "Si₀.₈₇₅Ge₀.₁₂₅/Si₀.₄₃₇₅Ge₀.₅₆₂₅ on Si₀.₉₃₇₅Sn₀.₀₆₂₅(001)", "family": "junctions of silicon, germanium and tin", "design": {"substrate": "Si0.9375Sn0.0625", "face": "001", "first": "Si0.875Ge0.125", "second": "Si0.4375Ge0.5625"}, "junction": "Si₀.₈₇₅Ge₀.₁₂₅/Si₀.₄₃₇₅Ge₀.₅₆₂₅ on Si₀.₉₃₇₅Sn₀.₀₆₂₅(001)", "substrate": "Si0.9375Sn0.0625", "face": "001", "method": "VASP. Each layer is strained to the substrate's lattice and relaxed in r²SCAN+rVV10. Its band edges are HSE06's, plus the shift that spin–orbit coupling gives the valence edge in r²SCAN. A superlattice of the two, relaxed in r²SCAN, lines them up. An alloy's conduction edge is the centre of its lowest unfolded valley. Its valence edge comes from the centre of its cell's three top levels, split again by the standard three-band formula, with its parents' calculated splitting under this strain and the cell's own strength of spin–orbit coupling.", "check_against_measurements": {"summary": "Against 19 measured junctions on (001), the barrier for holes missed by 0.10 eV on average, which passed narrowly. Most were measured by only one laboratory each, 17 have pure silicon as one side, and only three differ in tin, by up to 10%. The four barriers for electrons all join silicon to alloys with at most 35% germanium, so those in germanium-rich or tin alloys are unchecked, as are junctions of germanium with its tin alloys, the (110) face and the gaps.", "properties": {"barrier for holes": {"bar": "met", "least_change_taken_as_resolved": "0.2 eV"}, "barrier for electrons": {"bar": "missed, with only four measured junctions against the six needed, though those were 0.05 eV off on average", "least_change_taken_as_resolved": "0.2 eV"}}}, "limits": "The atoms are at rest and the interfaces abrupt. Each layer is taken as coherent and uniform, whether or not it could be grown so. This method's gaps are mostly too small, by up to about 0.3 eV in cubic III–V compounds, 0.5 in cubic II–VI ones and 0.9 in ZnO, so it can close a narrow gap that is really open. Against the centre of the top levels in cells of 256 atoms, in r²SCAN without spin–orbit coupling, an alloy's valence edge was mostly within 0.04 eV, but up to 0.12 too low in alloys of very unlike anions, whose highest, partly localised level lay up to 0.18 above it. The small cell also mixes the valleys, so the conduction edge can lie 0.3 eV above the cell's lowest level, and is then uncertain by about 0.1.", "definition": "A barrier is the step in energy that a carrier meets in passing from the first layer into the second, as the mean of the superlattice's two interfaces. For electrons it is the second layer's conduction edge less the first's, and for holes the first layer's valence edge less the second's.", "barriers_eV": {"HSE06": {"electrons": 0.295, "holes": -0.314}, "HSE06 with spin–orbit coupling": {"electrons": 0.295, "holes": -0.367}}, "alignment_as_calculated": "of type II, with electrons in the first layer and holes in the second, whose edges lie 0.59 eV apart", "first_layer": {"material": "Si0.875Ge0.125", "cell": "one special quasirandom structure of 32 atoms", "unstrained_a_by_Vegards_law_A": 5.459, "mean_strain_in_plane_percent": 0.75, "strain_along_growth_axis_percent": -0.69, "mean_tensile_stress_in_plane_GPa": 1.4, "mean_bond_lengths_A": {"Ge–Ge": 2.435, "Si–Ge": 2.395, "Si–Si": 2.362}, "band_gap_eV": {"HSE06": 0.967, "HSE06 with spin–orbit coupling": 0.956}, "HSE06_valleys_above_conduction_edge_eV": {"Δ": [0.13, 0.14, 0.0], "X": [0.23, 0.26, 0.1], "L": [0.96, 0.96, 0.97, 0.96], "Γ": [2.17]}, "splitting_of_top_two_valence_bands_from_its_parents_under_this_strain_eV": 0.079, "small_cells_own_highest_level_above_the_valence_edge_eV": 0.004, "structure_before_relaxing": {"cell_A": [[7.778, 0.0, 0.0], [0.0, 7.778, 0.0], [0.0, 0.0, 10.841]], "symbols": ["Si", "Si", "Si", "Si", "Si", "Si", "Si", "Si", "Si", "Si", "Si", "Si", "Si", "Si", "Si", "Si", "Si", "Si", "Si", "Ge", "Si", "Ge", "Si", "Ge", "Si", "Si", "Si", "Si", "Si", "Si", "Ge", "Si"], "positions_A": [[0.0, 0.0, 0.678], [1.945, 0.0, 2.033], [1.945, 1.945, 3.388], [0.0, 1.945, 4.743], [0.0, 0.0, 6.098], [1.945, 0.0, 7.454], [1.945, 1.945, 8.809], [0.0, 1.945, 10.164], [0.0, 3.889, 0.678], [1.945, 3.889, 2.033], [1.945, 5.834, 3.388], [0.0, 5.834, 4.743], [0.0, 3.889, 6.098], [1.945, 3.889, 7.454], [1.945, 5.834, 8.809], [0.0, 5.834, 10.164], [3.889, 0.0, 0.678], [5.834, 0.0, 2.033], [5.834, 1.945, 3.388], [3.889, 1.945, 4.743], [3.889, 0.0, 6.098], [5.834, 0.0, 7.454], [5.834, 1.945, 8.809], [3.889, 1.945, 10.164], [3.889, 3.889, 0.678], [5.834, 3.889, 2.033], [5.834, 5.834, 3.388], [3.889, 5.834, 4.743], [3.889, 3.889, 6.098], [5.834, 3.889, 7.454], [5.834, 5.834, 8.809], [3.889, 5.834, 10.164]]}, "structure_after_relaxing": {"cell_A": [[7.778, 0.0, 0.0], [0.0, 7.778, 0.0], [0.0, 0.0, 10.842]], "symbols": ["Si", "Si", "Si", "Si", "Si", "Si", "Si", "Si", "Si", "Si", "Si", "Si", "Si", "Si", "Si", "Si", "Si", "Si", "Si", "Ge", "Si", "Ge", "Si", "Ge", "Si", "Si", "Si", "Si", "Si", "Si", "Ge", "Si"], "positions_A": [[0.004, -0.0, 0.676], [1.937, -0.004, 2.038], [1.921, 1.948, 3.363], [0.007, 1.948, 4.732], [0.028, -0.001, 6.068], [1.937, -0.007, 7.454], [1.921, 1.945, 8.789], [0.004, 1.949, 10.167], [0.007, 3.89, 0.682], [1.937, 3.893, 2.038], [1.94, 5.83, 3.39], [0.004, 5.83, 4.739], [0.004, 3.889, 6.089], [1.938, 3.896, 7.455], [1.94, 5.833, 8.815], [0.028, 5.831, 10.189], [3.885, -0.02, 0.703], [5.841, -0.007, 2.032], [5.858, 1.944, 3.368], [3.882, 1.948, 4.733], [3.861, -0.021, 6.094], [5.841, 0.018, 7.432], [5.858, 1.969, 8.808], [3.885, 1.949, 10.169], [3.882, 3.91, 0.708], [5.841, 3.897, 2.033], [5.838, 5.834, 3.395], [3.885, 5.83, 4.741], [3.885, 3.908, 6.115], [5.841, 3.872, 7.435], [5.837, 5.807, 8.837], [3.861, 5.83, 10.191]]}}, "second_layer": {"material": "Si0.4375Ge0.5625", "cell": "one special quasirandom structure of 32 atoms", "unstrained_a_by_Vegards_law_A": 5.555, "mean_strain_in_plane_percent": -0.99, "strain_along_growth_axis_percent": 0.46, "mean_tensile_stress_in_plane_GPa": -1.4, "mean_bond_lengths_A": {"Ge–Ge": 2.429, "Si–Ge": 2.388, "Si–Si": 2.35}, "band_gap_eV": {"HSE06": 0.949, "HSE06 with spin–orbit coupling": 0.885}, "HSE06_valleys_above_conduction_edge_eV": {"Δ": [0.0, 0.0, 0.11], "X": [0.13, 0.13, 0.24], "L": [0.44, 0.46, 0.45, 0.43], "Γ": [1.45]}, "splitting_of_top_two_valence_bands_from_its_parents_under_this_strain_eV": 0.07, "small_cells_own_highest_level_above_the_valence_edge_eV": 0.001, "structure_before_relaxing": {"cell_A": [[7.778, 0.0, 0.0], [0.0, 7.778, 0.0], [0.0, 0.0, 11.214]], "symbols": ["Si", "Ge", "Ge", "Si", "Si", "Si", "Ge", "Si", "Ge", "Ge", "Si", "Si", "Ge", "Ge", "Si", "Ge", "Ge", "Si", "Ge", "Si", "Ge", "Si", "Ge", "Ge", "Ge", "Ge", "Si", "Ge", "Ge", "Si", "Si", "Ge"], "positions_A": [[0.0, 0.0, 0.701], [1.945, 0.0, 2.103], [1.945, 1.945, 3.504], [0.0, 1.945, 4.906], [0.0, 0.0, 6.308], [1.945, 0.0, 7.71], [1.945, 1.945, 9.112], [0.0, 1.945, 10.514], [0.0, 3.889, 0.701], [1.945, 3.889, 2.103], [1.945, 5.834, 3.504], [0.0, 5.834, 4.906], [0.0, 3.889, 6.308], [1.945, 3.889, 7.71], [1.945, 5.834, 9.112], [0.0, 5.834, 10.514], [3.889, 0.0, 0.701], [5.834, 0.0, 2.103], [5.834, 1.945, 3.504], [3.889, 1.945, 4.906], [3.889, 0.0, 6.308], [5.834, 0.0, 7.71], [5.834, 1.945, 9.112], [3.889, 1.945, 10.514], [3.889, 3.889, 0.701], [5.834, 3.889, 2.103], [5.834, 5.834, 3.504], [3.889, 5.834, 4.906], [3.889, 3.889, 6.308], [5.834, 3.889, 7.71], [5.834, 5.834, 9.112], [3.889, 5.834, 10.514]]}, "structure_after_relaxing": {"cell_A": [[7.778, 0.0, 0.0], [0.0, 7.778, 0.0], [0.0, 0.0, 11.162]], "symbols": ["Si", "Ge", "Ge", "Si", "Si", "Si", "Ge", "Si", "Ge", "Ge", "Si", "Si", "Ge", "Ge", "Si", "Ge", "Ge", "Si", "Ge", "Si", "Ge", "Si", "Ge", "Ge", "Ge", "Ge", "Si", "Ge", "Ge", "Si", "Si", "Ge"], "positions_A": [[-0.029, 0.014, 0.698], [1.911, -0.021, 2.098], [1.938, 1.937, 3.545], [-0.008, 1.913, 4.927], [-0.001, -0.014, 6.278], [1.912, -0.023, 7.656], [1.906, 1.904, 9.071], [-0.009, 1.913, 10.486], [-0.0, 3.875, 0.67], [1.932, 3.912, 2.127], [1.909, 5.844, 3.513], [-0.006, 5.867, 4.874], [-0.03, 3.903, 6.25], [1.932, 3.909, 7.684], [1.935, 5.869, 9.041], [-0.008, 5.869, 10.431], [3.919, -0.016, 0.725], [5.867, -0.022, 2.098], [5.841, 1.905, 3.516], [3.898, 1.931, 4.903], [3.889, 0.013, 6.307], [5.865, -0.022, 7.656], [5.872, 1.937, 9.041], [3.897, 1.933, 10.459], [3.889, 3.907, 0.697], [5.846, 3.911, 2.126], [5.871, 5.87, 3.488], [3.896, 5.846, 4.845], [3.92, 3.874, 6.279], [5.847, 3.911, 7.681], [5.843, 5.842, 9.015], [3.896, 5.847, 10.4]]}}, "superlattice_before_relaxing": {"cell_A": [[7.778, 0.0, 0.0], [0.0, 7.778, 0.0], [0.0, 0.0, 33.006]], "symbols": ["Si", "Si", "Si", "Si", "Si", "Si", "Si", "Si", "Si", "Si", "Si", "Si", "Si", "Si", "Si", "Si", "Si", "Si", "Si", "Ge", "Si", "Ge", "Si", "Ge", "Si", "Si", "Si", "Si", "Si", "Si", "Ge", "Si", "Si", "Si", "Si", "Si", "Si", "Si", "Si", "Si", "Si", "Si", "Si", "Ge", "Si", "Si", "Si", "Si", "Si", "Ge", "Ge", "Si", "Si", "Si", "Ge", "Si", "Ge", "Ge", "Si", "Si", "Ge", "Ge", "Si", "Ge", "Ge", "Si", "Ge", "Si", "Ge", "Si", "Ge", "Ge", "Ge", "Ge", "Si", "Ge", "Ge", "Si", "Si", "Ge", "Si", "Ge", "Ge", "Si", "Ge", "Ge", "Si", "Si", "Ge", "Si", "Ge", "Si", "Ge", "Ge", "Si", "Ge"], "positions_A": [[0.004, 7.778, 0.676], [1.937, 7.775, 2.038], [1.921, 1.948, 3.363], [0.007, 1.948, 4.732], [0.028, 7.777, 6.068], [1.937, 7.772, 7.454], [1.921, 1.945, 8.789], [0.004, 1.949, 10.167], [0.007, 3.89, 0.682], [1.937, 3.893, 2.038], [1.94, 5.83, 3.39], [0.004, 5.83, 4.739], [0.004, 3.889, 6.089], [1.938, 3.896, 7.455], [1.94, 5.833, 8.815], [0.028, 5.831, 10.189], [3.885, 7.758, 0.703], [5.841, 7.771, 2.032], [5.858, 1.944, 3.368], [3.882, 1.948, 4.733], [3.861, 7.758, 6.094], [5.841, 0.018, 7.432], [5.858, 1.969, 8.808], [3.885, 1.949, 10.169], [3.882, 3.91, 0.708], [5.841, 3.897, 2.033], [5.838, 5.834, 3.395], [3.885, 5.83, 4.741], [3.885, 3.908, 6.115], [5.841, 3.872, 7.435], [5.837, 5.807, 8.837], [3.861, 5.83, 10.191], [0.004, 7.778, 11.518], [1.937, 7.775, 12.88], [1.921, 1.948, 14.205], [0.007, 1.948, 15.574], [0.007, 3.89, 11.524], [1.937, 3.893, 12.881], [1.94, 5.83, 14.232], [0.004, 5.83, 15.581], [3.885, 7.758, 11.545], [5.841, 7.771, 12.875], [5.858, 1.944, 14.21], [3.882, 1.948, 15.575], [3.882, 3.91, 11.55], [5.841, 3.897, 12.875], [5.838, 5.834, 14.237], [3.885, 5.83, 15.583], [7.749, 0.014, 16.961], [1.911, 7.757, 18.361], [1.938, 1.937, 19.809], [7.77, 1.913, 21.19], [7.777, 7.764, 22.542], [1.912, 7.755, 23.92], [1.906, 1.904, 25.334], [7.769, 1.913, 26.749], [7.778, 3.875, 16.933], [1.932, 3.912, 18.39], [1.909, 5.844, 19.777], [7.772, 5.867, 21.137], [7.748, 3.903, 22.513], [1.932, 3.909, 23.947], [1.935, 5.869, 25.305], [7.77, 5.869, 26.694], [3.919, 7.762, 16.989], [5.867, 7.756, 18.361], [5.841, 1.905, 19.78], [3.898, 1.931, 21.166], [3.889, 0.013, 22.57], [5.865, 7.757, 23.919], [5.872, 1.937, 25.305], [3.897, 1.933, 26.722], [3.889, 3.907, 16.961], [5.846, 3.911, 18.39], [5.871, 5.87, 19.751], [3.896, 5.846, 21.108], [3.92, 3.874, 22.542], [5.847, 3.911, 23.944], [5.843, 5.842, 25.278], [3.896, 5.847, 26.664], [7.749, 0.014, 28.123], [1.911, 7.757, 29.523], [1.938, 1.937, 30.97], [7.77, 1.913, 32.352], [7.778, 3.875, 28.095], [1.932, 3.912, 29.552], [1.909, 5.844, 30.938], [7.772, 5.867, 32.299], [3.919, 7.762, 28.15], [5.867, 7.756, 29.523], [5.841, 1.905, 30.941], [3.898, 1.931, 32.328], [3.889, 3.907, 28.122], [5.846, 3.911, 29.551], [5.871, 5.87, 30.913], [3.896, 5.846, 32.27]]}, "superlattice_after_relaxing": {"cell_A": [[7.778, 0.0, 0.0], [0.0, 7.778, 0.0], [0.0, 0.0, 33.006]], "symbols": ["Si", "Si", "Si", "Si", "Si", "Si", "Si", "Si", "Si", "Si", "Si", "Si", "Si", "Si", "Si", "Si", "Si", "Si", "Si", "Ge", "Si", "Ge", "Si", "Ge", "Si", "Si", "Si", "Si", "Si", "Si", "Ge", "Si", "Si", "Si", "Si", "Si", "Si", "Si", "Si", "Si", "Si", "Si", "Si", "Ge", "Si", "Si", "Si", "Si", "Si", "Ge", "Ge", "Si", "Si", "Si", "Ge", "Si", "Ge", "Ge", "Si", "Si", "Ge", "Ge", "Si", "Ge", "Ge", "Si", "Ge", "Si", "Ge", "Si", "Ge", "Ge", "Ge", "Ge", "Si", "Ge", "Ge", "Si", "Si", "Ge", "Si", "Ge", "Ge", "Si", "Ge", "Ge", "Si", "Si", "Ge", "Si", "Ge", "Si", "Ge", "Ge", "Si", "Ge"], "positions_A": [[-0.001, 7.767, 0.681], [1.94, 7.77, 2.029], [1.919, 1.953, 3.343], [0.011, 1.949, 4.723], [0.031, 7.776, 6.058], [1.937, 7.771, 7.448], [1.921, 1.945, 8.781], [0.006, 1.95, 10.159], [-0.009, 3.901, 0.668], [1.94, 3.897, 2.005], [1.944, 5.825, 3.377], [0.005, 5.828, 4.728], [0.006, 3.89, 6.081], [1.938, 3.895, 7.448], [1.941, 5.832, 8.809], [0.03, 5.829, 10.184], [3.891, 7.791, 0.703], [5.839, 7.772, 2.037], [5.86, 1.946, 3.365], [3.879, 1.948, 4.722], [3.859, 7.758, 6.085], [5.841, 0.018, 7.425], [5.857, 1.969, 8.802], [3.884, 1.951, 10.163], [3.898, 3.878, 0.682], [5.839, 3.896, 2.03], [5.834, 5.832, 3.391], [3.884, 5.828, 4.735], [3.884, 3.908, 6.107], [5.841, 3.871, 7.427], [5.837, 5.806, 8.833], [3.858, 5.828, 10.188], [0.004, 7.779, 11.507], [1.936, 7.776, 12.868], [1.917, 1.933, 14.215], [-0.008, 1.915, 15.572], [0.011, 3.888, 11.52], [1.933, 3.89, 12.894], [1.934, 5.844, 14.231], [-0.006, 5.861, 15.576], [3.884, 7.759, 11.535], [5.841, 7.771, 12.858], [5.86, 1.94, 14.192], [3.895, 1.94, 15.563], [3.877, 3.908, 11.553], [5.844, 3.896, 12.866], [5.843, 5.837, 14.217], [3.894, 5.839, 15.55], [7.754, -0.001, 16.951], [1.908, 7.756, 18.363], [1.938, 1.935, 19.811], [7.771, 1.912, 21.193], [7.777, 7.765, 22.546], [1.912, 7.755, 23.924], [1.905, 1.903, 25.343], [7.767, 1.911, 26.76], [7.776, 3.888, 16.93], [1.929, 3.913, 18.397], [1.907, 5.846, 19.781], [7.771, 5.869, 21.141], [7.747, 3.903, 22.516], [1.932, 3.91, 23.953], [1.934, 5.87, 25.311], [7.769, 5.87, 26.702], [3.915, 7.745, 16.981], [5.869, 7.756, 18.354], [5.843, 1.901, 19.781], [3.898, 1.931, 21.168], [3.889, 0.014, 22.574], [5.866, 7.756, 23.924], [5.873, 1.937, 25.311], [3.898, 1.931, 26.732], [3.89, 3.923, 16.968], [5.849, 3.912, 18.397], [5.873, 5.874, 19.752], [3.897, 5.847, 21.111], [3.921, 3.874, 22.546], [5.848, 3.911, 23.95], [5.843, 5.842, 25.284], [3.897, 5.85, 26.671], [7.747, 0.012, 28.138], [1.91, 7.757, 29.539], [1.943, 1.94, 30.985], [7.773, 1.939, 32.364], [7.778, 3.876, 28.106], [1.935, 3.913, 29.563], [1.911, 5.842, 30.954], [7.774, 5.842, 32.316], [3.921, 7.762, 28.166], [5.867, 7.756, 29.548], [5.837, 1.914, 30.962], [3.896, 1.934, 32.358], [3.888, 3.908, 28.128], [5.843, 3.912, 29.561], [5.868, 5.862, 30.935], [3.894, 5.846, 32.304]]}, "run_times": ["r²SCAN+rVV10 relaxation of a strained layer in VASP, 2 runs (32 atoms): 905 to 1,763 s each on 16 vCPUs (AMD EPYC).", "r²SCAN and HSE06 levels of a strained layer in VASP, 2 runs (32 atoms): 500 to 1,708 s each on 16 vCPUs (AMD EPYC).", "r²SCAN levels of a strained layer, without and with spin–orbit coupling, in VASP, 2 runs (32 atoms): 502 to 697 s each on 16 vCPUs (AMD EPYC).", "r²SCAN relaxation of the superlattice in VASP (96 atoms): 648 s on 60 vCPUs (Intel Xeon)."]}